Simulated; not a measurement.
{"formula": "Y3PtZn3Ge2", "space_group": "P-62m", "property": "optical response and colour of a metal", "method": {"name": "r²SCAN", "program": "dft", "known_error": "In our tests on 21 metals, its reflectance near 633 nm missed the measured one by 4 percentage points in the median, but by 19 to 28 in copper, TiN and AuAl₂, and in an earlier test by 38 in VN."}, "notes": ["The spectrum is that of independent particles, without local fields or spin–orbit coupling. The free electrons' damping isn't calculated, but taken as 0.1 eV. The transitions between bands are smeared by 0.1 eV, and their lifetimes, which would smooth peaks and dips, are left out.", "A reflectance is a flat surface's at normal incidence, and the colour is that of its mirror reflection in daylight. They and ε are means over polarisations. The film is free-standing and has that mean ε, and the sunlight is AM1.5G. The sphere is far smaller than the wavelength, and a value for a range is a mean over photon energy. The dip is the lowest clear local minimum from 390 to 750 nm, and its place is only rough.", "The lowest plasmon is taken as the first energy at which ε₁ rises through zero with an ε₂ under 2, or under 5 if that zero is sharp. The strongest peak of energy loss can lie far higher. Over 8 eV ε₁ often grazes zero, so the plasmon can be many eV wide, and another zero could have counted. Its energy hasn't been tested against measurement."], "values": {"unscreened_plasma_energy_of_free_electrons_eV": 2.73, "least_unscreened_plasma_energy_over_polarisations_eV": 2.53, "polarisation_of_plasmon_and_onset": "along c", "lowest_plasmon_eV": 14.55, "interband_onset_eV": null, "reflectance_percent": {"450 nm": 47, "550 nm": 47, "633 nm": 48, "650 nm": 47}, "permittivity_at_633_nm": {"ε1": 9.2, "ε2": 19}, "dip_in_reflectance": {"wavelength_nm": 480, "reflectance_percent": 43}, "interband_ε2": {"0.5 eV": 15, "0.75 eV": 31, "1 eV": 26, "1.25 eV": 22, "1.5 eV": 17, "2 eV": 19, "3 eV": 17, "5 eV": 8.9}, "colour_CIELAB": {"L*": 74, "a*": 2, "b*": 1, "C*": 3}, "sunlight_absorbed_by_an_opaque_piece_percent": 51, "daylight_through_a_10_nm_film_percent": 25, "width_of_hyperbolic_range_eV": 0.0, "absorption_of_a_small_sphere_in_water_um2_per_um3": {"400 to 700 nm": 11, "700 to 1350 nm": 5.4}, "mean_interband_ε2_from_800_to_2500_nm": 24}, "structure": {"cell": {"a": 6.961, "c": 4.207}, "sites": [["Y", "3f", 0.4129, 0, 0], ["Pt", "1a", 0, 0, 0], ["Zn", "3g", 0.7653, 0, 0.5], ["Ge", "2d", "1/3", "2/3", 0.5]], "relaxed_in": "r²SCAN", "starting_structure": "a guess, made by putting other elements into another crystal's structure, and relaxing or resizing it with learned potentials"}, "ground_state": {"method": "r²SCAN", "program": "dft", "energy_above_hull_meV_per_atom": 0, "magnetic_order": "none"}, "notes_on_the_results": {"notes": ["The free electrons' plasma energy is 2.73 eV (2.5 across c and 3.1 along c). The plasmon is given for light polarised along c, where the crystal conducts best. That polarisation's ε₁ first rises through zero at 0.59 eV, but with an ε₂ of 19 that is too damped to count as a plasmon. The lowest zero that is sharp, or has little loss, is the plasmon at 14.55 eV.", "Up to 8 eV, the mean ε₂ of the transitions between bands has local peaks of 31 at 0.8 eV and 20 at 2.8 eV. For light polarised along c, the ε₂ of the transitions between bands is already over 1 at 0.3 eV, the lowest energy that is looked at, so no onset is given. A clear window, in which it stays under 1 just above the plasmon, is looked for only where the plasmon lies under 5 eV.", "Between 0.5 and 5 eV, a small sphere of it in water absorbs with its most prominent peak at 2.48 eV, where its cross-section for each volume is 13 μm² per μm³ and ε is 4.0 + 11i for the polarisation that absorbs most. By 5 eV that cross-section has risen further, to 60. The sphere's plasmon needs ε₁ near −3.5 and a small ε₂.", "From 2.92 eV to 3.33 eV, ε₁ is negative for one polarisation and positive for another, and that is the widest of several such stretches. But to count as hyperbolic it has to be larger in size than ε₂ in both, and no such range is 0.05 eV wide. Within that stretch it comes nearest at 3.16 eV, where ε is −2.3 + 16i across c and 12 + 20i along c."]}, "run_times": {"this_property": ["r²SCAN single point with independent-particle optics (9 atoms, 490 k-points, 130 bands, k·p interpolation between the k-points): 74 s on 4 vCPUs (AMD EPYC)."]}}